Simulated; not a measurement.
{"formula": "Ni4GaAl3", "space_group": "P4/mmm", "property": "orbital make-up of the electronic states", "method": {"name": "r²SCAN, with Löwdin's projections of the states", "program": "our DFT code", "known_error": "In our tests on 61 crystals, our DFT code and VASP agreed within 0.05 eV on a centre and 1 point on a share nine times in ten, but another choice of orbitals often changes a share by 10 to 60% of itself, and typically moves a centre by 0.1 eV, or by 0.3 for an early metal's d and 0.7 for a metal's p."}, "notes": ["Our DFT code projects the states on free atoms' orbitals, made orthogonal by Löwdin's method, and our own script averages over energy, so counts and shares are approximate.", "A shell's centre is the mean energy of the middle 80% of its filled states, over all its element's atoms, and its marks are the means around their 10% and 90% points. Its count includes its share of the bonds, so a formally empty shell has one too.", "Energies are from the Fermi level, and states are counted down to −12 eV, or −17 for Ga 4s, Ga 4p and Al 3p. A shell may have gaps between its marks, so its centre is a mean and needn't be a level. Weight in a distant band can pull a mark far out, and the centre too.", "Densities of states are of both spins, and are converged to about 5%, except beside narrow peaks and in dips. Those at the Fermi level are averaged over about 0.1 eV, so beside a steep edge they take in its tail.", "The rest of the states lies in shells that aren't named, such as most elements' outer s, or in no orbital, as between the atoms. Most metals' empty p shells aren't projected on, so their neighbours' counts and shares take in part of that weight."], "structure": {"cell": {"a": 2.872, "c": 11.423}, "sites": [["Ni", "2g", 0, 0, 0.1255], ["Ni", "2g", 0, 0, 0.3751], ["Ga", "1c", 0.5, 0.5, 0], ["Al", "1d", 0.5, 0.5, 0.5], ["Al", "2h", 0.5, 0.5, 0.2505]], "relaxed_in": "r²SCAN", "starting_structure": "a calculated one from the Alexandria database"}, "values": {"filled_shells": {"Ni 3d": {"electrons_per_atom": 9.0, "centre_eV": -2.36, "lower_mark_eV": -4.0, "upper_mark_eV": -1.1}, "Ga 4s": {"electrons_per_atom": 1.1, "centre_eV": -7.92, "lower_mark_eV": -11.1, "upper_mark_eV": -4.4}, "Ga 4p": {"electrons_per_atom": 2.4, "centre_eV": -4.76, "lower_mark_eV": -9.2, "upper_mark_eV": -1.3}, "Al 3p": {"electrons_per_atom": 2.4, "centre_eV": -4.61, "lower_mark_eV": -8.6, "upper_mark_eV": -1.3}}, "states_at_the_fermi_level_per_eV_per_atom": 0.4, "mean_states_per_eV_per_atom_in_ranges_from_the_fermi_level": {"−1.5 to 0 eV": 0.51, "−0.3 to 0 eV": 0.48, "0 to 0.3 eV": 0.36, "0 to 1.5 eV": 0.25}, "shares_at_the_fermi_level_percent": {"Ni 3d": 58, "Al 3p": 22, "Ga 4p": 7, "Ga 4s": 1, "the rest": 11}, "states_at_the_fermi_level_per_eV_per_atom_of_its_element": {"Ni 3d": 0.46, "Ga 4s": 0.048, "Ga 4p": 0.24, "Al 3p": 0.23}}, "ground_state": {"method": "r²SCAN", "program": "our DFT code", "energy_above_hull_meV_per_atom": 8, "magnetic_order": "none"}, "notes_on_the_results": {"notes": ["Within 1.5 eV of the Fermi level the density of states, per eV and atom and averaged over about 0.1 eV, is highest (1.00) at −0.60 eV. It stays above half of that from −0.78 to −0.18 eV. Within 1.5 eV of the Fermi level it is lowest (0.15) at the upper end of that range."]}, "run_times": {"this_property": ["Our DFT code, r²SCAN single point with density of states (8 atoms, 432 k-points, 3,174-point k-mesh for the density of states): 37 s on 4 vCPUs (AMD EPYC)."]}}